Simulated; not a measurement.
{"title": "First ligand exchange, on β-Si₃N₄(0001) with 6.0 NH₂ and 6.0 NH per nm²: SiHMe(OEt)₂ binds at N–H and loses OEt as EtOH", "sort": "first ligand exchange", "process": "Steps of this sort occur in a precursor's half-cycle of atomic layer deposition. These molecules and this surface are one of many combinations that were calculated for comparison, and need not be a working process.", "equation": "N–H* + SiHMe(OEt)₂ → N–SiHMe(OEt)* + EtOH", "notation": "A star marks what is bound to the surface. Me is methyl and OEt is ethoxo.", "surface": "β-Si₃N₄(0001) with 6.0 NH₂ and 6.0 NH per nm²", "molecules": ["SiHMe(OEt)₂, diethoxy(methyl)silane (DEMS)", "EtOH, ethanol"], "series": [{"series": "on several surfaces: SiHMe(OEt)₂ binds at X–H and loses OEt as EtOH", "what_changes": "the surface", "here": "β-Si₃N₄(0001) with 6.0 NH₂ and 6.0 NH per nm²"}, {"series": "on β-Si₃N₄(0001) with 6.0 NH₂ and 6.0 NH per nm²: a precursor of Si binds at N–H and loses OEt as EtOH", "what_changes": "the rest of the precursor", "here": "SiHMe(OEt)₂"}], "method": {"slab": "The slab was cut from the bulk crystal, with five atomic planes. Its lowest layers are held at the bulk's places, and their cut bonds are capped with H. Its top was annealed with the learned potential PET-MAD-S 1.6, and r²SCAN+rVV10 then chose among several forms. The cell has r²SCAN+rVV10's own lattice constants. The crystal's own narrow channels run straight through the slab, to its held back. For this record DFT relaxed all but the 60 held atoms of the slab's 159 (Si₄₅N₆₉H₄₅), in a periodic cell of 13.16 by 13.16 Å at 120° (1.50 nm²) that is 27.5 Å high. Any DFT that went into making the slab beforehand, as for its lattice constants, was done in our DFT code, another plane-wave PAW code.", "dft": "Plane-wave PAW DFT in VASP 6.6.1, with a cutoff of 500 eV, the Γ point alone, Gaussian smearing of 0.01 eV and a dipole correction. Each gas is one molecule in a box, at the same cutoff. The PAW datasets are VASP's C_GW_new, H_GW, N_GW_new, O_GW_new and Si, whose projectors are applied in real space on slabs. Structures were converged on r²SCAN+rVV10's own forces, to 0.03 eV/Å unless a doubt says otherwise, by our optimiser, in which a learned potential only chooses the next point. Each energy is then a single point from a fresh start, with its total moment held at a whole number. Where a closed shell on a slab had orbitals that polarise easily, or a narrow gap, a start with opposed moments was tried too, and a triplet if that won, if the gap was narrow or, in r²SCAN+rVV10, if one atom had filled and empty levels close together. A molecule with a small gap was tried at other total moments. Other methods began from r²SCAN+rVV10's moments, and on a slab kept an open shell's total. The lowest state is given, and that search can miss a lower one. The values in HSE06-D3(BJ), rev-vdW-DF2 and RPBE are such single points on r²SCAN+rVV10's structures, and not those methods' own minima or saddles. RPBE has no dispersion term, so can put a state that dispersion binds, as it does a large adsorbed molecule, far too high. Short launches in RPBE start each run, seed its spins, and print the charges of r²SCAN+rVV10's orbitals, which they then hold still. Their energies and forces, of which VASP can warn, aren't used.", "search": "Paths were searched with the potential PET-MAD (PET-MAD-S 1.6, learned from r²SCAN without spin), with D3(BJ) added. From 8 choices of reacting atoms it relaxed 275 poses with the bonds half made, tried to climb from 34 of them to saddles, and drove the bonds from 20 other starts, and found 43 paths, repeats included. The choices were of these sorts: at an NH₂ bonded to one Si, with that group's own hydrogen; at an NH bonded to two Si, with that group's own hydrogen; at an NH₂ bonded to one Si, whose proton is passed on by an NH bonded to two Si; at an NH bonded to two Si, whose proton is passed on by an NH₂ bonded to one Si. A second learned potential made 192 further searches for saddles and relaxed 200 poses of the adsorbed gas. The path that is given began as the second potential's proposal. 10 of the lowest paths were then tried in DFT. The record gives one that runs downhill from the gas if there is one, and otherwise the lowest, preferring those without side reactions. Each saddle has a negative curvature in DFT, and was followed down on both sides. A lower path, or another reaction altogether, may exist. Any barrier between the gas and the path's start wasn't searched for in DFT.", "clusters": "A value “on a cluster” is the slab's in HSE06-D3(BJ), plus the named method's less HSE06-D3(BJ)'s on C5H19NO2Si2, which is cut from each structure around the reacting atoms, with H on its 3 cut bonds. A gas is its own cluster. Those runs are PySCF's, all-electron and scalar-relativistic (X2C), with density fitting and no counterpoise correction. The functionals are in x2c-TZVPPall with added diffuse functions, and the VV10 and rVV10 terms are evaluated on densities that were converged without them. CCSD(T) is on restricted Hartree–Fock orbitals in x2c-TZVPPall, with a frozen core, and without the empty natural orbitals that MP2 and HSE06 hardly fill. MP2 adds those orbitals and the step to x2c-QZVPPall with diffuse functions, without extrapolating. Whatever the cluster leaves out, such as most of a molecule's binding by dispersion, stays the hybrid's. As a test of the cut, the change from r²SCAN+rVV10 to HSE06-D3(BJ) in the barrier differs by 0.04 eV between cluster and slab, or 3% of that value. In six other cases, ωB97M-V's values on a cluster lay a mean 0.07 eV (6%) from its values on the whole slab in our DFT code, mostly binding more, and 0.19 eV (25%) for one adsorption.", "zero_point_terms": "They are harmonic, from the vibrations of 15 atoms at and around the reacting bonds, with all the others held. Each is for r²SCAN+rVV10's own states, and needn't suit a method whose value is between others. None is given for a value whose free molecule isn't wholly among those atoms. DFT's are from central differences of 0.03 Å, which soften the turning of an X–H, so that a free H₂'s or HF's reads up to about 200i cm⁻¹. "}, "known_errors": ["This sort of step missed our check against measurements. Against 4 measured apparent activation energies, of silanes with silica's OH and of water with Al–CH₃, with zero-point terms added, r²SCAN+rVV10 was off by 0.27 eV on average (31% of their mean size), and too low in 2. On the same structures the error was 0.26 eV (30%) in HSE06-D3(BJ), 0.28 eV (33%) in rev-vdW-DF2, 0.48 eV (56%) in RPBE. Of 5 differences over 0.3 eV between those cases, r²SCAN+rVV10 had the right sign in 3, and was off by 0.45 eV (55%) on average. One reference was measured in supercritical CO₂, and one is our slope through two measured rates. No barrier of a metal precursor, or on a nitride, was checked. As a rough test of energies, one molecule's ligand exchanges in r²SCAN+rVV10 released this share of a whole cycle's measured heat, which includes the film's condensation: 72% for Al₂O₃. These checks, and any counts of repeated searches, are from calculations in our DFT code, another code. On our DFT code's structures for 81 cases, VASP's barriers and energies differed from that code's by a mean 0.016 eV in r²SCAN+rVV10 (1.4% of their mean size), by 0.009 eV or less in HSE06-D3(BJ) and RPBE (under 1%), and by 0.031 eV in rev-vdW-DF2 (3%). In the 38 quickest of 64 cases that were repeated whole, r²SCAN+rVV10's values differed by a median 0.013 eV (1%). But three of those searches ended with another path or site, and had values up to fourfold, or 1.5 eV, apart.", "In 97 random steps of this kind, searched with one potential, a second search with twice the tries found a path more than 0.1 eV lower, or one with no barrier, in 16, where barriers averaged 0.9 eV. Three slower ones hadn't ended, and neither search can find a mechanism that wasn't among its routes.", "In our DFT code, a finer k-mesh moved barriers and reaction energies by under 0.01 eV on average (under 1%), and by 0.17 eV at most.", "Energies are electronic ones, extrapolated to no smearing, with no zero-point, thermal or entropy terms and no spin–orbit coupling. They hold for this slab and coverage, and the slab's size wasn't varied for this case."], "doubts": ["Some of these results are doubtful; see the notes after them."], "reacting_bonds": {"site_and_mechanism": "at an NH₂ bonded to one Si, with that group's own hydrogen", "bonds_to_form": ["H137–O168", "Si160–N134"], "bonds_to_break": ["N134–H137", "Si160–O168"]}, "outcome": "One saddle was found on the path.", "values": [{"quantity": "barrier", "definition": "The energy of the saddle less that of the adsorbed complex. The path itself starts 0.70 eV above the latter, and no barrier between those two was calculated.", "eV": {"r²SCAN+rVV10": 1.3, "CCSD(T) on a cluster": 1.42, "HSE06-D3(BJ)": 1.32, "rev-vdW-DF2": 1.26, "RPBE": 1.8, "ωB97M-V on a cluster": 1.39}, "agreement": "The slab's 3 methods with dispersion span 0.06 eV, or 5% of r²SCAN+rVV10's value.", "zero_point_term_to_add_eV": {"r²SCAN+rVV10": -0.06}}, {"quantity": "saddle's energy from the gas", "definition": "The energy of the saddle less that of the reactants apart. It's negative where the saddle lies below the gas's level.", "eV": {"r²SCAN+rVV10": 0.58, "CCSD(T) on a cluster": 0.68, "HSE06-D3(BJ)": 0.54, "rev-vdW-DF2": 0.6, "RPBE": 2.09, "ωB97M-V on a cluster": 0.65}, "agreement": "The slab's 3 methods with dispersion agree on the sign, and span 0.06 eV, or 10% of r²SCAN+rVV10's value. RPBE, without dispersion, has the same sign as r²SCAN+rVV10."}, {"quantity": "reverse barrier", "definition": "The energy of the saddle less that of the path's end.", "eV": {"r²SCAN+rVV10": 0.73, "CCSD(T) on a cluster": 0.85, "HSE06-D3(BJ)": 0.77, "rev-vdW-DF2": 0.65, "RPBE": 0.89, "ωB97M-V on a cluster": 0.83}, "agreement": "The slab's 3 methods with dispersion span 0.12 eV, or 16% of r²SCAN+rVV10's value.", "zero_point_term_to_add_eV": {"r²SCAN+rVV10": -0.07}}, {"quantity": "largest rise", "definition": "Each method's own largest rise from one state to a later one, between the reactants and the products, among the states that it calculated. In r²SCAN+rVV10 it's from the adsorbed complex to the saddle.", "eV": {"r²SCAN+rVV10": 1.3, "CCSD(T) on a cluster": 1.42, "HSE06-D3(BJ)": 1.32, "rev-vdW-DF2": 1.26, "RPBE": 2.09, "ωB97M-V on a cluster": 1.39}, "agreement": "The slab's 3 methods with dispersion span 0.06 eV, or 5% of r²SCAN+rVV10's value.", "zero_point_term_to_add_eV": {"r²SCAN+rVV10": -0.06}}, {"quantity": "adsorption energy", "definition": "The energy of the adsorbed complex less that of the reactants apart. It's negative where the gas binds, before it reacts. Only places near the reacting sites were searched.", "eV": {"r²SCAN+rVV10": -0.72, "CCSD(T) on a cluster": -0.73, "HSE06-D3(BJ)": -0.77, "rev-vdW-DF2": -0.66, "RPBE": 0.29, "ωB97M-V on a cluster": -0.74}, "agreement": "The slab's 3 methods with dispersion agree on the sign, and span 0.11 eV, or 15% of r²SCAN+rVV10's value. RPBE, without dispersion, has the opposite sign to r²SCAN+rVV10."}, {"quantity": "reaction energy", "definition": "The energy of the products apart less that of the reactants apart. It's negative where the step releases energy. The surface after was relaxed from this path's end, and may not be in its lowest form.", "eV": {"r²SCAN+rVV10": 0.09, "CCSD(T) on a cluster": -0.03, "HSE06-D3(BJ)": -0.08, "rev-vdW-DF2": 0.09, "RPBE": 0.56, "ωB97M-V on a cluster": -0.03}, "agreement": "The slab's 3 methods with dispersion disagree on the sign, and span 0.17 eV. RPBE, without dispersion, has the same sign as r²SCAN+rVV10."}, {"quantity": "reaction energy to the lowest product found", "definition": "The same equation's energy, to the lowest product of a separate search over sites and conformers, which a learned potential proposed and DFT relaxed. No path to that product was calculated. This case's series take this value. Its route or site, before it relaxed: at an NH₂ bonded to one Si, with that group's own hydrogen. In it N134 is bonded to H140, Si160 and Si86; Si160 is bonded to H161, O168, N134 and C162.", "eV": {"r²SCAN+rVV10": 0.0, "HSE06-D3(BJ)": -0.16, "rev-vdW-DF2": 0.01, "RPBE": 0.51}, "agreement": "The slab's 3 methods with dispersion lie on both sides of zero, and span 0.17 eV."}, {"quantity": "reaction energy before anything leaves", "definition": "The energy of the path's end less that of the reactants apart.", "eV": {"r²SCAN+rVV10": -0.15, "CCSD(T) on a cluster": -0.17, "HSE06-D3(BJ)": -0.23, "rev-vdW-DF2": -0.05, "RPBE": 1.21, "ωB97M-V on a cluster": -0.18}, "agreement": "The slab's 3 methods with dispersion agree on the sign, and span 0.18 eV, or 120% of r²SCAN+rVV10's value. RPBE, without dispersion, has the opposite sign to r²SCAN+rVV10."}, {"quantity": "desorption energy of what leaves", "definition": "The energy of the products apart less that of the path's end. It includes the surface's relaxation afterwards, and no barrier to it was searched for.", "eV": {"r²SCAN+rVV10": 0.24, "CCSD(T) on a cluster": 0.14, "HSE06-D3(BJ)": 0.15, "rev-vdW-DF2": 0.14, "RPBE": -0.65, "ωB97M-V on a cluster": 0.16}, "agreement": "The slab's 3 methods with dispersion agree on the sign, and span 0.10 eV, or 42% of r²SCAN+rVV10's value. RPBE, without dispersion, has the opposite sign to r²SCAN+rVV10."}], "rate_constants": {"about": "log₁₀ of rates in s⁻¹ over one saddle at one site, by harmonic transition-state theory. Each takes its method's energies, and r²SCAN+rVV10's quantum vibrations of the atoms that the zero-point terms cover, with those under 50 cm⁻¹ raised to that. The spread is that of the methods with dispersion. It isn't the whole error, since tunnelling, other paths, anharmonic motion and the other atoms' entropy are left out. None is given where a barrier is too low for the theory, or from a molecule that the method binds by under 3kT. They haven't been checked against measurements, and aren't rates of growth or etching.", "tables": [{"of": "From the adsorbed complex over the saddle. The molecule can desorb instead, so this doesn't rank gases by how readily they react.", "rates": [{"celsius": 100, "log10_per_second": {"r²SCAN+rVV10": -4.8, "CCSD(T) on a cluster": -6.3, "HSE06-D3(BJ)": -4.9, "rev-vdW-DF2": -4.2, "RPBE": null, "ωB97M-V on a cluster": -5.9}, "spread_in_decades": 2.1}, {"celsius": 200, "log10_per_second": {"r²SCAN+rVV10": -1.3, "CCSD(T) on a cluster": -2.5, "HSE06-D3(BJ)": -1.4, "rev-vdW-DF2": -0.8, "RPBE": null, "ωB97M-V on a cluster": -2.1}, "spread_in_decades": 1.7}, {"celsius": 300, "log10_per_second": {"r²SCAN+rVV10": 1.0, "CCSD(T) on a cluster": 0.0, "HSE06-D3(BJ)": 0.9, "rev-vdW-DF2": 1.3, "RPBE": null, "ωB97M-V on a cluster": 0.3}, "spread_in_decades": 1.3}, {"celsius": 400, "log10_per_second": {"r²SCAN+rVV10": 2.6, "CCSD(T) on a cluster": 1.7, "HSE06-D3(BJ)": 2.5, "rev-vdW-DF2": 2.9, "RPBE": null, "ωB97M-V on a cluster": 2.0}, "spread_in_decades": 1.2}]}, {"of": "Backwards from the path's end over the saddle. The molecule can desorb instead, so this doesn't rank gases by how readily they react.", "rates": [{"celsius": 100, "log10_per_second": {"r²SCAN+rVV10": 3.4, "CCSD(T) on a cluster": 1.8, "HSE06-D3(BJ)": 2.9, "rev-vdW-DF2": 4.5, "RPBE": null, "ωB97M-V on a cluster": 2.1}, "spread_in_decades": 2.7}, {"celsius": 200, "log10_per_second": {"r²SCAN+rVV10": 5.3, "CCSD(T) on a cluster": null, "HSE06-D3(BJ)": null, "rev-vdW-DF2": null, "RPBE": null, "ωB97M-V on a cluster": 4.3}}, {"celsius": 300, "log10_per_second": {"r²SCAN+rVV10": 6.5, "CCSD(T) on a cluster": null, "HSE06-D3(BJ)": null, "rev-vdW-DF2": null, "RPBE": null, "ωB97M-V on a cluster": null}}, {"celsius": 400, "log10_per_second": {"r²SCAN+rVV10": 7.4, "CCSD(T) on a cluster": null, "HSE06-D3(BJ)": null, "rev-vdW-DF2": null, "RPBE": null, "ωB97M-V on a cluster": null}}]}]}, "notes": ["HSE06-D3(BJ)'s exact exchange is on VASP's coarser grid (PRECFOCK = Fast). "], "states": {"about": "All of these are r²SCAN+rVV10's, unless a key names another method. An atom's number is its place in the cell, and a bonded neighbour is any atom within about 1.3 times the sum of the covalent radii, which at a saddle can be a mere contact. Energies count from the surface before the step, with any arriving gas far away. An imaginary wavenumber is from DFT's curvature along a direction that the optimiser's model gave, so its size is roughly a lower limit. Stiff vibrations are the harmonic ones above 1300 cm⁻¹, of the atoms around the reacting bonds alone. A slab's gap and edges are those of the whole thin slab at its k-points, surface states and underside included, so they aren't the material's own. Where a molecule has no bound empty level, its LUMO is a state of its box. The dipole is the whole cell's, and is positive where its positive end is on top. Bader's charges are from VASP's smooth valence density, in basins that critic2 found, and in tests lay up to 0.23 e from those of our DFT code (about 6% of Si's, and 10% of H's). ", "in_order": [{"state": "the surface before the step", "is": "a minimum", "lengths_Å": {"N134–H137": 1.01}, "stiff_vibrations_per_cm": [1526, 3502, 3602], "bonded_neighbours_Å": {"N134": "H140 1.01, H137 1.01, Si86 1.73", "H137": "N134 1.01"}, "bader_charges_e": {"N134": -1.65, "H137": 0.41}, "gap_eV": {"r²SCAN+rVV10": 3.7, "HSE06-D3(BJ)": 4.14}, "band_edges_from_the_vacuum_eV": {"r²SCAN+rVV10": {"highest_filled": -4.24, "lowest_empty": -0.54}, "HSE06-D3(BJ)": {"highest_filled": -4.87, "lowest_empty": -0.73}}, "dipole_e_Å": 0.75}, {"state": "the arriving gas", "is": "a molecule of SiC₅H₁₄O₂", "lengths_Å": {"Si160–O168": 1.64}, "bonded_neighbours_Å": {"Si160": "H161 1.48, O168 1.64, O176 1.64, C162 1.85", "O168": "C167 1.43, Si160 1.64"}, "bader_charges_e": {"Si160": 2.97, "O168": -1.39}, "homo_lumo_gap_eV": {"r²SCAN+rVV10": 6.58, "HSE06-D3(BJ)": 7.1}}, {"state": "the adsorbed complex", "is": "a minimum off the path, the lowest that was found with the gas whole, which may lie at another site", "energy_eV": -0.72, "lengths_Å": {"Si160–O168": 1.64, "O168–H137": 2.14, "O176–H147": 2.17}, "bonded_neighbours_Å": {"H137": "N134 1.01", "H147": "N143 1.01", "Si160": "H161 1.49, O168 1.64, O176 1.65, C162 1.85", "O168": "C167 1.43, Si160 1.64", "O176": "C175 1.43, Si160 1.65"}, "bader_charges_e": {"H137": 0.46, "H147": 0.46, "Si160": 2.97, "O168": -1.39, "O176": -1.4, "sum over the atoms from the gas": 0.0}, "gap_eV": {"r²SCAN+rVV10": 3.6, "HSE06-D3(BJ)": 3.98}, "dipole_e_Å": 0.91}, {"state": "the path's start", "is": "a minimum", "energy_eV": -0.03, "lengths_Å": {"H137–O168": 2.18, "Si160–N134": 2.0, "N134–H137": 1.02, "Si160–O168": 1.75}}, {"state": "the saddle", "is": "a saddle", "energy_eV": 0.58, "lengths_Å": {"H137–O168": 1.43, "Si160–N134": 1.83, "N134–H137": 1.12, "Si160–O168": 2.53}, "angles_deg": {"N134–H137–O168": 143, "Si160–O168–H137": 59, "H137–N134–Si160": 91, "O168–Si160–N134": 65}, "imaginary_wavenumber_per_cm": 204, "bonded_neighbours_Å": {"N134": "H140 1.03, H137 1.12, Si86 1.80, Si160 1.83", "H137": "N134 1.12", "Si160": "H161 1.49, O176 1.64, N134 1.83, C162 1.85", "O168": "C167 1.39"}, "bader_charges_e": {"N134": -1.91, "H137": 0.57, "Si160": 2.92, "O168": -1.25}, "gap_eV": {"r²SCAN+rVV10": 3.96, "HSE06-D3(BJ)": 4.41}, "dipole_e_Å": 0.45}, {"state": "the path's end", "is": "a minimum", "energy_eV": -0.15, "lengths_Å": {"H137–O168": 0.98, "Si160–N134": 1.73, "N134–H137": 2.15, "Si160–O168": 3.31}, "bonded_neighbours_Å": {"N134": "H140 1.03, Si160 1.73, Si86 1.76", "H137": "O168 0.98", "Si160": "H161 1.48, O176 1.65, N134 1.73, C162 1.86", "O168": "H137 0.98, C167 1.42"}, "bader_charges_e": {"N134": -2.01, "H137": 0.64, "Si160": 2.94, "O168": -1.22}, "gap_eV": {"r²SCAN+rVV10": 3.65, "HSE06-D3(BJ)": 4.06}, "dipole_e_Å": 0.86}, {"state": "the surface after the step", "is": "a minimum", "lengths_Å": {"Si160–N134": 1.7}, "stiff_vibrations_per_cm": [1439, 1441, 2126, 3012, 3090, 3105, 3272], "bonded_neighbours_Å": {"N134": "H140 1.03, Si160 1.70, Si86 1.73", "Si160": "H161 1.50, O176 1.66, N134 1.70, C162 1.86"}, "bader_charges_e": {"N134": -2.05, "Si160": 2.94}, "gap_eV": {"r²SCAN+rVV10": 3.79, "HSE06-D3(BJ)": 4.2}, "band_edges_from_the_vacuum_eV": {"r²SCAN+rVV10": {"highest_filled": -4.26, "lowest_empty": -0.47}, "HSE06-D3(BJ)": {"highest_filled": -4.85, "lowest_empty": -0.65}}, "dipole_e_Å": 0.74}, {"state": "the leaving gas", "is": "a molecule of C₂H₆O", "lengths_Å": {"H137–O168": 0.96}, "stiff_vibrations_per_cm": [1429, 1511, 2962, 2994, 3808], "bonded_neighbours_Å": {"H137": "O168 0.96", "O168": "H137 0.96, C167 1.43"}, "bader_charges_e": {"H137": 0.61, "O168": -1.18}, "homo_lumo_gap_eV": {"r²SCAN+rVV10": 6.29, "HSE06-D3(BJ)": 6.94}}]}, "structures": {"about": "Positions in Å of the reacting groups and the atoms that hold them, with the vacuum along +z. The slab is periodic in its plane, so two bonded atoms may be printed a cell apart. The minima and saddles are r²SCAN+rVV10's.", "the path's start": "Si86 1.53 9.83 12.97; N134 1.92 8.88 14.44; H137 2.87 8.50 14.42; H140 1.31 8.06 14.41; Si160 1.72 9.81 16.19; H161 0.32 10.06 15.67; C162 1.32 8.48 17.46; H163 1.20 7.51 16.96; H164 0.36 8.72 17.92; H165 2.05 8.34 18.26; C166 4.70 7.96 17.13; C167 4.31 9.43 17.16; O168 3.46 9.77 16.09; H169 5.41 7.73 17.93; H170 5.16 7.72 16.16; H171 3.83 7.32 17.25; H172 3.85 9.67 18.13; H173 5.22 10.06 17.09; C174 2.34 13.62 17.34; C175 2.58 12.14 17.55; O176 1.64 11.39 16.82; H177 1.32 13.88 17.63; H178 2.47 13.87 16.28; H179 3.03 14.22 17.93; H180 3.61 11.88 17.26; H181 2.49 11.89 18.62", "the saddle": "Si86 1.53 9.85 12.98; N134 1.93 8.96 14.50; H137 2.98 8.95 14.87; H140 1.66 7.97 14.32; Si160 1.32 9.56 16.11; H161 -0.14 9.67 15.83; C162 1.46 8.27 17.44; H163 1.35 7.28 17.00; H164 0.64 8.41 18.15; H165 2.40 8.30 17.98; C166 4.84 7.40 16.76; C167 4.66 8.91 16.88; O168 3.84 9.46 15.91; H169 5.52 7.02 17.53; H170 5.24 7.16 15.77; H171 3.87 6.89 16.86; H172 4.28 9.14 17.90; H173 5.67 9.38 16.86; C174 2.46 13.16 17.41; C175 2.55 11.66 17.45; O176 1.61 11.12 16.52; H177 1.45 13.50 17.67; H178 2.71 13.54 16.42; H179 3.16 13.60 18.13; H180 3.55 11.31 17.17; H181 2.33 11.28 18.45", "the path's end": "Si86 1.52 9.83 13.02; N134 1.91 9.02 14.54; H137 3.71 9.19 15.71; H140 1.80 8.01 14.41; Si160 1.18 9.60 16.00; H161 -0.26 9.91 15.84; C162 1.31 8.31 17.35; H163 0.95 7.35 16.96; H164 0.67 8.58 18.19; H165 2.32 8.17 17.73; C166 4.88 7.23 16.80; C167 4.92 8.69 17.20; O168 4.49 9.57 16.17; H169 5.23 6.59 17.62; H170 5.50 7.06 15.92; H171 3.86 6.92 16.55; H172 4.33 8.86 18.12; H173 5.95 8.99 17.44; C174 2.20 12.94 17.83; C175 2.41 11.45 17.67; O176 1.86 11.04 16.42; H177 1.13 13.19 17.84; H178 2.67 13.48 17.00; H179 2.65 13.29 18.76; H180 3.48 11.20 17.67; H181 1.93 10.91 18.49"}, "notes_on_the_results": {"doubts": ["The path's start lies 0.70 eV above the adsorbed complex. No path up to it was converged, so a higher saddle may lie there. Or a much easier way may start from that complex."]}, "run_times": ["search for the step's paths with the learned potential PET-MAD and D3(BJ) (181 atoms): 9,033 s on 16 vCPUs (AMD EPYC).", "first guesses at the step's saddles with the learned potential PET-MAD and D3(BJ) (181 atoms): 726 s on 16 vCPUs (AMD EPYC).", "searches for saddles and their ends with a learned potential, and not DFT, 3 runs (181 atoms): 55 to 499 s each on one shared H100.", "relaxations with a learned potential, and not DFT, 2 runs (172 to 181 atoms): 42 to 75 s each on one shared H100.", "checks of the proposed structures with the learned potential PET-MAD and D3(BJ), 2 runs (181 atoms): 77 to 1,597 s each on 8 vCPUs (AMD EPYC, Intel Xeon).", "search for the lowest product with the learned potential PET-MAD and D3(BJ) (181 atoms): 1,107 s on 16 vCPUs (AMD EPYC).", "single points of a molecule or a capped cluster in HSE06-D3(BJ), ωB97M-V, r²SCAN+rVV10, in a triple-zeta basis, in PySCF, 7 runs (7 to 29 atoms): 25 to 408 s each on 8 vCPUs (AMD EPYC, Intel Xeon).", "CCSD(T) of a molecule or a capped cluster in a triple-zeta basis, with MP2 in a quadruple-zeta one, in PySCF, 2 runs (7 to 9 atoms): 16 to 27 s each on 8 vCPUs (AMD EPYC, Intel Xeon).", "CCSD(T) of a molecule or a capped cluster in a triple-zeta basis, with MP2 in a quadruple-zeta one, in PySCF, 5 runs (20 to 29 atoms): 250 to 2,438 s each on 16 vCPUs (AMD EPYC)."]}